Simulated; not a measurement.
{"formula": "LiNbFeSi", "space_group": "F-43m", "property": "refractive index and optical absorption", "method": {"name": "r²SCAN by independent particles, moved to HSE06's gap, without excitons, local fields, phonons or spin–orbit coupling", "program": "dft", "known_error": "In our tests on 54 crystals with direct gaps over 1.2 eV, it missed the refractive index measured below the gap by 3% on average, while Abbe numbers were about a quarter too high, and absorption near the edge was often only half the measured."}, "notes": ["The onsets share the error of HSE06's gap. In our tests on eight compounds of Cr, Fe, Co or Ni without moments, HSE06's gap was always wider than the measured one, by 0.5 to 2.3 eV, about as much as it lay above plain r²SCAN's.", "The remaining notes are on the crystal's structure and ground state.", "r²SCAN puts the magnetic metals Cr, Fe and Co too low in energy beside many of their compounds, so one that has been made can seem unstable, most of all where that element is among its competing phases.", "In an intermetallic compound, boride, carbide or silicide of a transition metal, the gap in r²SCAN can be too wide as well as too narrow."], "caution": "Some of these results are doubtful; see the notes after them.", "values": {"refractive_index_at_long_wavelengths": 4.56, "electronic_permittivity": 20.8, "refractive_index_at_589_nm": 6.32, "abbe_number": null, "onset_of_direct_absorption_at_1_per_μm_eV": 1.93, "onset_above_band_gap_eV": 0.86, "onset_of_direct_absorption_at_10_per_μm_eV": 2.29, "direct_absorption_at_589_nm_per_μm": 3.5, "efficiency_of_an_ideal_solar_cell_0.5_μm_thick_by_direct_absorption_percent": 11.1}, "structure": {"cell": {"a": 5.789}, "sites": [["Li", "4a", 0, 0, 0], ["Nb", "4c", 0.25, 0.25, 0.25], ["Fe", "4b", 0.5, 0.5, 0.5], ["Si", "4d", 0.75, 0.75, 0.75]], "relaxed_in": "r²SCAN", "starting_structure": "a calculated one from the Open Quantum Materials Database"}, "ground_state": {"method": "r²SCAN", "program": "dft", "energy_above_hull_meV_per_atom": 97, "magnetic_order": "none"}, "notes_on_the_results": {"notes": ["Every transition is moved up by 0.50 eV, which makes the least direct gap 1.90 eV, as in HSE06. The band gap in HSE06 is 1.07 eV, and without phonons nothing is absorbed between the two.", "The transition across r²SCAN's least direct gap, at X, is allowed: its Kane energy 2|p|²/m is 1.08 eV, as a mean over polarisations.", "Up to 9 eV, the mean ε₂, smoothed by 0.1 eV, has peaks of 54 at 2.6 eV and 30 at 3.8 eV.", "Light of 589 nm lies above the direct gap, so the index there is the real part of a complex one, which we haven't tested and which can change fast with the wavelength. The index rises by 1.5384 from 656 to 486 nm, for an Abbe number of 3.5, which doesn't count, since the crystal absorbs at or near those wavelengths.", "Sunlight (AM1.5G) offers 45.0 mA/cm² above the band gap of 1.07 eV, of which a film 500 nm thick on a mirror, with no reflection at its front, absorbs 16.1 by direct transitions. With only the radiative loss of a perfect absorber with that gap, a film's efficiency would be 11.1%. With so indirect a gap a real film also absorbs with a phonon's help, as silicon does, and could be far more efficient."]}, "run_times": {"this_property": ["HSE06 single point with band energies (4 atoms, 7×7×7 k-mesh, bands at 4 k-points): 12 s on 16 vCPUs (Intel Xeon).", "r²SCAN single point with independent-particle optics (4 atoms, 9×9×9 k-mesh, 40 bands, k·p interpolation between the k-points): 35 s on 4 vCPUs (Intel Xeon).", "r²SCAN single point with independent-particle optics (4 atoms, 9×9×9 k-mesh, 1 k-point for the optics, 16 empty bands): 14 s on 4 vCPUs (Intel Xeon).", "Together these used 6.5 vCPU-minutes."]}}